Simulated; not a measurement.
{"material": "amorphous Ga₇₅Mg₂₅ oxide", "family": "amorphous oxide semiconductors", "design": {"base": "Ga", "second": "Mg", "second_percent": 25, "third": null, "third_percent": 0, "fourth": null, "fourth_percent": 0}, "nominal_atomic_percent": {"Ga": 31.58, "Mg": 10.53, "O": 57.89}, "method": "One cell of this glass, which learned potentials quenched from the melt and DFT then relaxed. One cell's values scatter about the glass's. Springs kept the hot anions from pairing. So fast a quench leaves more disorder than a real glass has, and the composition may really crystallise or unmix. VASP then calculated the cells in r²SCAN+rVV10 at one k-point, without spin. A cell counts as relaxed if no force is over 0.15 eV/Å. A learned potential proposes how the ions follow a strain or a field, and directions in which it slides are pinned. That can leave one cell's modulus a fifth too high. The moduli are Voigt's averages, an upper bound. Neighbours are counted within 1.32 times the cation's usual distance to its three nearest anions, and their means are over the cations. The mean bond length averages each kind of bond's median. The formation energy is from the elements' crystals and molecules, whose runs had their own cutoff and k-meshes, with no correction. The electrons' responses are plain r²SCAN's. The spectrum is of independent electrons on a finer mesh, with the empty bands raised by HSE06's shift. Tauc's line is fitted where α is 30,000 to 200,000 per cm, and no gap is given where it ends well below the cells' lowest transitions. The index is at 633 nm, from ε∞ in a finite field, with that spectrum's dispersion.", "check_against_measurements": {"summary": "Against measurements on dense films and bulk glasses of oxides and oxynitrides, this method's mean error, and its root-mean-square error in a change, were: density 1% low and 5% (45 cases); Young's modulus 18% low and 21% (29 cases); index 1% high and 3% (34 cases); dielectric constant κ 3% low and 37% (76 cases); Tauc gap 13% low and 23% (31 cases, and 1 with no value). Over amorphous materials of all sorts, they were 1% high and 2% for 50 bond lengths, and 1% high and 13% for 53 coordination numbers. No formation energy or thermal conductivity was compared.", "properties": {"density": {"bar": "met", "least_change_taken_as_resolved": "12%"}, "Young's modulus": {"bar": "missed, with an error in a change of 21% (23% among films), against a bar of 11% and 64% for predicting no change", "least_change_taken_as_resolved": "26%"}, "refractive index": {"bar": "missed, with an error in a change of 4.1% among films, against a bar of 3.5% and 19% for predicting no change", "least_change_taken_as_resolved": "7%"}, "dielectric constant κ": {"bar": "missed, with an error in a change of 37% (45% among films), against a bar of 15% and 90% for predicting no change", "least_change_taken_as_resolved": "57%"}, "mean bond length": {"bar": "missed, with an error in a change of 2.7% among films, against a bar of 2% and 22% for predicting no change", "least_change_taken_as_resolved": "4%"}, "mean coordination number": {"bar": "missed, with an error in a change of 13% (15% among films), against a bar of 10% and 69% for predicting no change", "least_change_taken_as_resolved": "17%"}}}, "atoms_in_the_cell": {"Ga": 32, "Mg": 11, "O": 59}, "density_g_per_cm3": 4.602, "youngs_modulus_gpa": 100.401, "mean_coordination": 4.442, "mean_bond_length_angstrom": 1.913, "formation_energy_ev_per_atom": -2.178, "static_dielectric_constant": 10.197, "refractive_index": 1.83, "bulk_modulus_gpa": 83.117, "shear_modulus_gpa": 38.655, "electronic_dielectric_constant": 3.253, "hse06_gap_between_levels_at_gamma_ev": 3.634, "failures": [], "structure_from_the_learned_potential": {"cubic_cell_side_angstrom": 10.796, "positions_angstrom": {"Ga": [[2.069, 7.959, 4.692], [5.526, 7.714, 1.104], [3.708, 1.424, 4.388], [4.88, 4.418, 4.098], [5.206, 7.807, 4.27], [8.374, 4.258, 7.425], [8.942, 1.026, 3.897], [8.589, 8.302, 0.221], [7.131, 5.738, 2.161], [0.33, 8.685, 9.051], [9.777, 4.095, 3.894], [0.377, 1.868, 1.91], [6.115, 8.4, 8.684], [9.479, 0.523, 10.31], [6.184, 3.041, 1.341], [1.756, 4.177, 0.644], [5.348, 5.646, 7.045], [3.123, 6.479, 2.375], [9.212, 1.435, 7.138], [7.732, 7.434, 6.333], [4.169, 3.671, 9.516], [3.402, 9.513, 2.057], [9.913, 6.28, 1.537], [1.67, 0.903, 6.874], [10.313, 9.292, 5.971], [2.996, 8.941, 7.701], [3.769, 1.571, 1.156], [6.919, 2.432, 9.109], [2.283, 5.987, 8.505], [0.551, 4.083, 6.69], [6.001, 0.05, 3.192], [4.323, 0.524, 8.907]], "Mg": [[6.886, 2.551, 5.366], [1.853, 10.762, 10.494], [3.628, 3.309, 6.645], [0.259, 9.495, 2.632], [9.393, 3.739, 10.59], [8.113, 8.677, 3.318], [1.759, 4.509, 3.749], [6.909, 5.422, 9.989], [9.815, 6.411, 8.312], [6.369, 10.585, 0.317], [7.131, 10.025, 5.947]], "O": [[3.528, 8.62, 3.713], [1.709, 9.805, 1.411], [10.686, 0.273, 6.674], [2.67, 4.725, 9.89], [8.66, 8.664, 5.225], [5.88, 1.269, 1.663], [3.661, 7.719, 1.158], [9.912, 7.622, 9.913], [4.368, 6.136, 3.774], [3.923, 2.243, 8.327], [2.772, 4.719, 2.03], [5.317, 9.601, 1.807], [8.639, 5.919, 6.681], [5.98, 9.462, 4.549], [2.078, 7.829, 8.985], [5.847, 4.069, 8.923], [2.998, 0.487, 5.726], [9.785, 3.174, 6.883], [3.753, 0.233, 10.67], [2.853, 7.822, 6.318], [7.452, 3.315, 0.064], [6.558, 8.496, 10.494], [5.781, 5.872, 0.813], [4.51, 3.109, 0.475], [8.246, 0.762, 5.7], [8.503, 2.804, 4.124], [10.541, 0.59, 3.078], [3.422, 0.681, 2.734], [1.626, 6.618, 3.47], [5.571, 1.414, 4.473], [5.549, 4.15, 5.83], [3.588, 5.192, 7.425], [6.615, 7.435, 2.832], [2.373, 10.633, 8.293], [0.616, 9.071, 4.54], [10.003, 1.981, 0.499], [10.508, 8.201, 7.394], [7.422, 8.873, 7.506], [0.273, 4.762, 5.039], [0.143, 10.349, 9.762], [0.051, 4.988, 0.565], [6.014, 6.946, 5.779], [4.679, 9.49, 8.273], [0.368, 3.406, 2.858], [3.375, 3.331, 4.488], [8.354, 10.14, 0.29], [1.897, 2.211, 0.799], [7.862, 10.618, 3.076], [8.923, 5.442, 2.929], [6.057, 6.582, 8.484], [7.342, 2.745, 7.267], [8.718, 4.869, 9.106], [8.244, 6.394, 0.636], [9.646, 8.146, 1.975], [0.659, 5.41, 7.936], [6.273, 4.123, 2.866], [8.757, 1.488, 8.926], [1.746, 2.739, 6.836], [6.112, 0.821, 9.418]]}}, "structure_relaxed_by_dft": {"cubic_cell_side_angstrom": 10.75, "positions_angstrom": {"Ga": [[2.008, 7.887, 4.623], [5.499, 7.675, 1.111], [3.654, 1.397, 4.375], [4.837, 4.39, 4.085], [5.132, 7.771, 4.29], [8.357, 4.241, 7.388], [8.877, 1.005, 3.874], [8.566, 8.262, 0.229], [7.122, 5.716, 2.187], [0.356, 8.68, 9.013], [9.76, 4.081, 3.922], [0.393, 1.835, 1.916], [6.115, 8.376, 8.66], [9.432, 0.547, 10.278], [6.162, 3.054, 1.342], [1.761, 4.129, 0.658], [5.363, 5.576, 7.073], [3.098, 6.448, 2.318], [9.155, 1.438, 7.098], [7.691, 7.398, 6.3], [4.155, 3.68, 9.446], [3.351, 9.473, 1.977], [9.926, 6.265, 1.596], [1.642, 0.89, 6.85], [10.237, 9.257, 5.936], [2.993, 8.905, 7.611], [3.799, 1.552, 1.14], [6.906, 2.427, 9.068], [2.278, 5.977, 8.493], [0.58, 4.078, 6.679], [5.931, 0.031, 3.203], [4.327, 0.498, 8.857]], "Mg": [[6.846, 2.555, 5.324], [1.835, 0.073, 10.426], [3.638, 3.289, 6.612], [0.252, 9.454, 2.606], [9.365, 3.766, 10.572], [8.103, 8.617, 3.289], [1.772, 4.49, 3.73], [6.907, 5.397, 9.973], [9.774, 6.413, 8.269], [6.361, 10.538, 0.343], [7.059, 9.981, 5.946]], "O": [[3.459, 8.545, 3.627], [1.652, 9.789, 1.344], [10.619, 0.271, 6.639], [2.656, 4.712, 9.868], [8.588, 8.636, 5.187], [5.843, 1.272, 1.662], [3.624, 7.677, 1.073], [9.892, 7.606, 9.873], [4.284, 6.104, 3.782], [3.948, 2.222, 8.276], [2.809, 4.653, 2.036], [5.282, 9.553, 1.797], [8.623, 5.891, 6.622], [5.844, 9.447, 4.597], [2.099, 7.817, 8.937], [5.845, 4.083, 8.847], [2.929, 0.411, 5.674], [9.759, 3.163, 6.802], [3.754, 0.195, 10.624], [2.842, 7.753, 6.241], [7.428, 3.339, 0.064], [6.552, 8.465, 10.471], [5.764, 5.829, 0.829], [4.509, 3.103, 0.442], [8.183, 0.746, 5.67], [8.465, 2.795, 4.101], [10.479, 0.564, 3.07], [3.384, 0.665, 2.711], [1.527, 6.59, 3.333], [5.52, 1.429, 4.457], [5.512, 4.108, 5.815], [3.585, 5.148, 7.438], [6.576, 7.411, 2.853], [2.374, 10.588, 8.263], [0.581, 9.028, 4.501], [9.959, 2.008, 0.516], [10.481, 8.166, 7.356], [7.44, 8.844, 7.496], [0.324, 4.789, 5.032], [0.144, 10.368, 9.669], [0.074, 4.968, 0.595], [5.967, 6.901, 5.786], [4.689, 9.45, 8.17], [0.396, 3.367, 2.881], [3.329, 3.302, 4.49], [8.331, 10.109, 0.321], [1.899, 2.162, 0.76], [7.789, 10.539, 3.067], [8.902, 5.435, 2.974], [6.075, 6.56, 8.484], [7.313, 2.729, 7.214], [8.698, 4.865, 9.069], [8.243, 6.343, 0.66], [9.611, 8.126, 1.978], [0.65, 5.393, 7.939], [6.256, 4.104, 2.89], [8.726, 1.53, 8.898], [1.764, 2.722, 6.854], [6.115, 0.8, 9.389]]}}, "run_times": ["melt and quench on the learned potential PET-MAD-S 1.6 (with VASP's single points, to correct its pressure), 6 runs (100 to 102 atoms): 1,532 to 4,631 s each on 16 vCPUs (AMD EPYC, Intel Xeon).", "r²SCAN+rVV10 relaxation in VASP, 6 runs (100 to 102 atoms): 476 to 1,384 s each on 16 vCPUs (AMD EPYC, Intel Xeon).", "r²SCAN response to a field in VASP, 4 runs (100 to 102 atoms): 1,051 to 2,245 s each on 16 vCPUs (AMD EPYC, Intel Xeon).", "r²SCAN+rVV10 force constants in VASP, 4 runs (100 to 102 atoms): 1,199 to 1,836 s each on 16 vCPUs (AMD EPYC, Intel Xeon).", "r²SCAN+rVV10 elastic constants in VASP, 6 runs (100 to 102 atoms): 1,462 to 4,008 s each on 16 vCPUs (AMD EPYC, Intel Xeon).", "HSE06 levels in VASP, 4 runs (100 to 102 atoms): 280 to 324 s each on 16 vCPUs (AMD EPYC, Intel Xeon).", "r²SCAN optical spectrum in VASP, 4 runs (100 to 102 atoms): 1,299 to 2,765 s each on 16 vCPUs (AMD EPYC, Intel Xeon)."]}